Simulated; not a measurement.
{"formula": "FeAl6Ge2", "space_group": "P-62m", "property": "phonon-limited electrical resistivity", "method": {"name": "An attempt at harmonic phonons and their coupling to the electrons by linear response in r²SCAN, without spin–orbit coupling", "program": "dft", "known_error": "In our tests, several metals that have been made had an imaginary phonon in PBEsol, and of the 48 that didn't, three had one in r²SCAN."}, "notes": ["The run wasn't on the structure given, but on the one to which it relaxes again in r²SCAN without moments.", "The remaining notes are on the crystal's structure and ground state.", "r²SCAN puts the magnetic metals Cr, Fe and Co too low in energy beside many of their compounds, so one that has been made can seem unstable, most of all where that element is among its competing phases.", "r²SCAN can give a metal moments that are too large, or that the real one lacks, and can choose the wrong order."], "caution": "The crystal's structure or ground state is in some doubt; see the notes after the results.", "values": {"resistivity_300K_microohm_cm": null}, "structure": {"cell": {"a": 6.725, "c": 3.629}, "sites": [["Fe", "1a", 0, 0, 0], ["Al", "3f", 0.3671, 0, 0], ["Al", "3g", 0.7527, 0, 0.5], ["Ge", "2d", "1/3", "2/3", 0.5]], "relaxed_in": "r²SCAN", "starting_structure": "a calculated one from the Alexandria database"}, "ground_state": {"method": "r²SCAN", "program": "dft", "energy_above_hull_meV_per_atom": 81, "magnetic_order": "antiferromagnetic", "kind_of_order_is_decided_in_this_method": false}, "notes_on_the_results": {"notes": ["No value is given. The ground state has moments, which a run in PBEsol didn't keep, and this calculation is of the crystal without them.", "In r²SCAN it has an imaginary harmonic phonon, of 9.5i meV at q = (0, 0, 0.5) in the reciprocal axes of the cell that is given. The crystal may distort, or be held by its atoms' own motion, or the functional may be wrong. In that phonon, Al has 57% of the atoms' mean square displacement and Fe 43%. That displacement is 57% in the plane of a and b and 43% along c. Of the mean square motion between Al and its nearest neighbours (Fe and Ge), 12% is along the bonds and the rest across them.", "The remaining notes are on the crystal's structure and ground state.", "The magnetic order is undecided, since the lowest states are too close to rank with confidence."]}, "run_times": {"this_property": ["r²SCAN single point, 2 runs (9 atoms): 8 s (112 k-points) and 14 s (896 k-points) on 4 vCPUs (Intel Xeon).", "r²SCAN relaxation (9 atoms, 360 k-points, 6 steps): 26 s on 4 vCPUs (Intel Xeon).", "r²SCAN DFPT electron–phonon coupling with its ground state, Boltzmann resistivity and Eliashberg equations, stopped early after an imaginary phonon (9 atoms, 128 k-points, 16-point q-mesh): 73 s on 16 vCPUs (AMD EPYC).", "Together these used 23 vCPU-minutes."]}}